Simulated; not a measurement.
{"formula": "BaCu3Si", "space_group": "P4/nmm", "property": "electric field gradients and quadrupole couplings", "method": {"name": "r²SCAN", "program": "dft", "known_error": "In our tests on 74 crystals, 83 quadrupole couplings of various elements lay typically 10% from the measured ones, and within 25% four times in five, though small ones can be far off."}, "notes": ["The gradients are for atoms at rest. Vzz is the tensor's principal value of largest size. A coupling is the size of eQVzz/h, for the isotope's tabulated quadrupole moment Q (Stone, IAEA, INDC(NDS)-0833, 2021). A site's number counts its element's sites in the structure's order."], "caution": "Some of these results are doubtful; see the notes after them.", "structure": {"origin_choice": 2, "cell": {"a": 6.1, "c": 5.11}, "sites": [["Ba", "2a", 0.75, 0.25, 0], ["Cu", "2c", 0.25, 0.25, 0.2262], ["Cu", "4e", 0, 0, 0.5], ["Si", "2c", 0.25, 0.25, 0.7069]], "relaxed_in": "r²SCAN", "starting_structure": "a guess, made by putting other elements into a structure that a learned potential had relaxed, and scaling its cell"}, "values": {"sites": {"Ba": {"Vzz_1e21_V_per_m2": -1.6, "asymmetry": 0.0, "isotope": "137Ba", "quadrupole_coupling_size_MHz": 9.14, "highest_NQR_line_MHz": 4.57}, "Cu1": {"Vzz_1e21_V_per_m2": -4.02, "asymmetry": 0.0, "Vzz_axis": "along c (towards a neighbouring Si)", "isotope": "63Cu", "quadrupole_coupling_size_MHz": 21.4, "highest_NQR_line_MHz": 10.7}, "Cu2": {"Vzz_1e21_V_per_m2": -5.81, "asymmetry": 0.02, "Vzz_axis": "at 14° to its shortest bond (to Si)", "isotope": "63Cu", "quadrupole_coupling_size_MHz": 30.9, "highest_NQR_line_MHz": 15.5}, "Si": {"Vzz_1e21_V_per_m2": 1.67, "asymmetry": 0.0}}}, "ground_state": {"method": "r²SCAN", "program": "dft", "energy_above_hull_meV_per_atom": 97, "magnetic_order": "none"}, "notes_on_the_results": {"notes": ["By Löwdin's projections, Cu1's d orbitals hold 9.77 electrons, and dxy + dx²−y² − (dxz + dyz)/2 − dz² is +0.04, with z along the axis of Vzz; Cu2's d orbitals hold 9.76 electrons, and dxy + dx²−y² − (dxz + dyz)/2 − dz² is +0.07, with z along the axis of Vzz. These counts move charge from anions to cations, so they compare only between sites with like neighbours, and to about 0.03 electron. A positive imbalance makes Vzz more positive, but uneven p orbitals, which aren't counted, often outweigh it.", "At Ba and Si, a coarser mesh of k-points may change the gradient by up to a quarter, or by 0.04 × 10²¹ V/m² where it is small."]}, "run_times": {"this_property": ["r²SCAN single point with electric field gradients, 2 runs (10 atoms): 12 s (1,008 k-points) and 16 s (2,048 k-points) on 16 vCPUs (AMD EPYC).", "r²SCAN single point (10 atoms, 448 k-points): 29 s on 4 vCPUs (AMD EPYC).", "Together these used 9.4 vCPU-minutes."]}}